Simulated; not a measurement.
{"formula": "RbSm2CuSe4", "space_group": "Cmcm", "property": "effective masses", "method": {"name": "r²SCAN+rVV10 without spin–orbit coupling or phonons, as the bare bands' conductivity masses, averaged over each edge's carriers at 300 K", "program": "Our DFT code and BoltzTraP2 26.3.1", "known_error": "We have no test with 4f electrons in the core, and in our tests against HSE06 with spin–orbit coupling, r²SCAN's mean masses were 8% off for the electrons of 12 semiconductors and 13% off for the holes of nine, which were mostly too light."}, "notes": ["A carrier's mass is the harmonic mean over directions.", "The distance to the next band is the least at one k-point, among the states within 0.1 eV of the edge.", "Real 4f levels, which are left out, can lie within the gap, and then take the place of a band edge.", "Coordinates of k are in the reciprocal axes of the conventional cell.", "The remaining notes are on the crystal's structure and ground state.", "Sm is calculated as trivalent, with its 4f electrons held in the core, so their moment and levels are left out. Its PAW file is pslibrary's, regenerated with an added f projector that was set by agreement with VASP.", "Sm's empty 4f level may really lie below the conduction band, and narrow the gap.", "r²SCAN+rVV10 puts Cu's and Ag's filled d levels too high, so such a compound's gap is typically 0.6 to 1.1 eV too narrow, and can close."], "structure": {"cell": {"a": 4.165, "b": 14.339, "c": 14.424}, "sites": [["Rb", "4c", 0, 0.1086, 0.25], ["Sm", "8f", 0, 0.3652, 0.0628], ["Cu", "4c", 0, 0.838, 0.25], ["Se", "4a", 0, 0, 0], ["Se", "4c", 0, 0.43, 0.25], ["Se", "8f", 0, 0.2638, 0.6132]], "relaxed_in": "r²SCAN+rVV10", "starting_structure": "a measured one from the Crystallography Open Database"}, "values": {"electron_mass_mₑ": 0.59, "electron_masses_by_direction_mₑ": {"along a": 0.28, "along b": 0.95, "along c": 2.1}, "electron_density_of_states_mass_mₑ": 0.82, "effective_density_of_conduction_states_at_300_K_per_cm3": 1.9e+19, "conduction_bottom_at": "zone-boundary point k = (0, 1, 0)", "distance_to_the_next_conduction_band_eV": 0.0, "hole_mass_mₑ": 0.79, "hole_masses_by_direction_mₑ": {"along a": 0.39, "along c": 1.2, "along b": 2.4}, "hole_density_of_states_mass_mₑ": 0.92, "effective_density_of_valence_states_at_300_K_per_cm3": 2.2e+19, "valence_top_at": "Γ", "distance_to_the_next_valence_band_eV": 0.04}, "ground_state": {"method": "r²SCAN+rVV10", "program": "our DFT code", "energy_above_hull_meV_per_atom": 0, "magnetic_order_without_4f_moments": "none"}, "run_times": {"this_property": ["Our DFT code, r²SCAN+rVV10 single point with band energies, 6 runs (16 atoms, 80 k-points): from 14 s (bands at 40 k-points) to 50 s (bands at 320 k-points) on 16 vCPUs (AMD EPYC), summing to 2.8 min.", "BoltzTraP2, band interpolation and Boltzmann transport (16 atoms, 6 bands, 472 irreducible k-points): 16 s on 4 vCPUs (AMD EPYC).", "Together these used 46 vCPU-minutes."]}}